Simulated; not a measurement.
{"formula": "Sc5Ru3", "space_group": "P4/mmm", "property": "electric field gradients and quadrupole couplings", "method": {"name": "r²SCAN", "program": "dft", "known_error": "In our tests on 74 crystals, 83 quadrupole couplings of various elements lay typically 10% from the measured ones, and within 25% four times in five, though small ones can be far off."}, "notes": ["The gradients are for atoms at rest. Vzz is the tensor's principal value of largest size. A coupling is the size of eQVzz/h, for the isotope's tabulated quadrupole moment Q (Stone, IAEA, INDC(NDS)-0833, 2021). A site's number counts its element's sites in the structure's order."], "caution": "Some of these results are doubtful; see the notes after them.", "structure": {"cell": {"a": 3.236, "c": 14.445}, "sites": [["Sc", "1a", 0, 0, 0], ["Sc", "2g", 0, 0, 0.2124], ["Sc", "2h", 0.5, 0.5, 0.3951], ["Ru", "1b", 0, 0, 0.5], ["Ru", "2h", 0.5, 0.5, 0.1148]], "relaxed_in": "r²SCAN", "starting_structure": "a calculated one from the Alexandria database"}, "values": {"sites": {"Sc1": {"Vzz_1e21_V_per_m2": -0.39, "asymmetry": 0.0, "Vzz_axis": "along c (towards a neighbouring Sc)", "isotope": "45Sc", "quadrupole_coupling_size_MHz": 2.1, "highest_NQR_line_MHz": 0.449}, "Sc2": {"Vzz_1e21_V_per_m2": 2.15, "asymmetry": 0.0, "Vzz_axis": "along c", "isotope": "45Sc", "quadrupole_coupling_size_MHz": 11.5, "highest_NQR_line_MHz": 2.46}, "Sc3": {"Vzz_1e21_V_per_m2": 0.78, "asymmetry": 0.0, "Vzz_axis": "along c (towards a neighbouring Sc)", "isotope": "45Sc", "quadrupole_coupling_size_MHz": 4.14, "highest_NQR_line_MHz": 0.886}, "Ru1": {"Vzz_1e21_V_per_m2": 4.18, "asymmetry": 0.0, "isotope": "101Ru", "quadrupole_coupling_size_MHz": 46.4, "highest_NQR_line_MHz": 13.9}, "Ru2": {"Vzz_1e21_V_per_m2": 2.72, "asymmetry": 0.0, "isotope": "101Ru", "quadrupole_coupling_size_MHz": 30.3, "highest_NQR_line_MHz": 9.08}}}, "ground_state": {"method": "r²SCAN", "program": "dft", "energy_above_hull_meV_per_atom": 1, "magnetic_order": "none"}, "notes_on_the_results": {"notes": ["At Sc1, a coarser mesh of k-points changes the gradient by 8%.", "At Ru1 and Ru2, a coarser mesh of k-points may change the gradient by up to a quarter, or by 0.04 × 10²¹ V/m² where it is small."]}, "run_times": {"this_property": ["r²SCAN single point with electric field gradients (8 atoms, 2,592 k-points): 12 s on 16 vCPUs (AMD EPYC).", "r²SCAN single point with electric field gradients (8 atoms, 1,176 k-points): 24 s on 4 vCPUs (AMD EPYC).", "Together these used 4.8 vCPU-minutes."]}}